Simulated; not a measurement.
{"formula": "TlAsO3", "space_group": "R-3", "property": "band gap under pressure", "method": {"name": "r²SCAN+rVV10, from cells of slightly less and more volume with the shape and atoms relaxed, at 0 K", "program": "dft", "known_error": "In our tests of r²SCAN on nine mostly stiff crystals without moments, the gap's dE/d ln V was on average 1.0 eV from the measured one and its dE/dP 7 meV per GPa, though a soft crystal's error per GPa can be many times that."}, "notes": ["Its molecules, chains or layers are only weakly bound to one another, so the modulus, and any slope per GPa, is rough.", "The slopes leave out spin–orbit coupling, which can change them.", "The remaining notes are on the crystal's structure and ground state.", "The gap in r²SCAN+rVV10 is typically 20 to 30% too narrow, by our tests.", "With spin–orbit coupling a gap in r²SCAN+rVV10 is usually too narrow, so it needn't be nearer the real one than the gap without."], "values": {"gap_slope_with_pressure_meV_per_GPa": -466, "gap_slope_with_log_volume_eV": 9.08, "least_direct_gap_slope_with_log_volume_eV": 3.56, "hydrostatic_bulk_modulus_GPa": 19.5}, "structure": {"cell": {"a": 4.878, "c": 22.651}, "sites": [["Tl", "6c", 0, 0, 0.1181], ["As", "6c", 0, 0, 0.3333], ["O", "18f", 0.0001, 0.3822, 0.0456]], "relaxed_in": "r²SCAN+rVV10", "starting_structure": "a calculated one, made by putting other elements into a structure from the Materials Project or the Crystallography Open Database and relaxing it with the learned potential PET-OMat"}, "ground_state": {"method": "r²SCAN+rVV10", "program": "dft", "energy_above_hull_meV_per_atom": 0, "band_gap_eV": 2.56, "band_gap_with_spin_orbit_eV": 2.44, "magnetic_order": "none"}, "notes_on_the_results": {"notes": ["With 2% less and more volume (steps of 0.02 in ln V), and the shape and atoms relaxed, the pressure changes by +0.45 and −0.33 GPa, which is a bulk modulus of 19.5 GPa. Each 1% of volume changes a by 0.02% and c by 0.96%.", "The r²SCAN+rVV10 gap changes by −180 meV when squeezed and by +184 meV when stretched, so dE/d ln V is 9.08 eV and dE/dP is −466.0 meV per GPa.", "The least direct gap changes by −71 meV when squeezed and by +71 meV when stretched, so its dE/d ln V is 3.56 eV and its dE/dP is −182.9 meV per GPa."]}, "run_times": {"this_property": ["r²SCAN+rVV10 relaxation in a fixed cell, 5 runs (10 atoms, 256 k-points): from 4 s (1 step) to 9 s (5 steps) on 16 vCPUs, summing to 32 s.", "r²SCAN+rVV10 single point with band energies, 3 runs (10 atoms, 64 k-points): from 6 s (bands at 52 k-points) to 6 s (bands at 34 k-points) on 4 vCPUs (AMD EPYC), summing to 18 s.", "Together these used 9.7 vCPU-minutes."]}}